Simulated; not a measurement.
{"step": "Ru(C2H5)Cp(CO)2* → Ru(C2H5)Cp(CO)* + CO*", "abbreviations": {"Cp": "cyclopentadienyl, C5H5"}, "face": "Ru(0001)", "about": "Part of a network of reactions for the thermal atomic layer deposition of Ru on itself. The slab was cut from the crystal at rev-vdW-DF2's lattice (a = 2.711, c = 4.276 Å), and is 6.4 Å thick, with its lowest 50% of atoms held. In rev-vdW-DF2's tests of this slab with Cl, CO and an adatom, a finer k-mesh than the energies' moved an energy of adsorption by up to 0.01 eV (0.5%), a wider cell (where the site was the same) by 0.01 eV (0.6%), and more held layers by 0.07 eV (3.3%), where the percentages are of those energies' mean size.", "method": "Plane-wave PAW DFT in our DFT code. rev-vdW-DF2 made the structures and vibrations, from starts that learned potentials proposed, and r²SCAN+rVV10, optB88-vdW and RPBE are single points on those structures. optB88-vdW is close kin to rev-vdW-DF2, so their agreement shows little, and RPBE has no dispersion, so it binds large fragments too weakly. A star marks what is adsorbed. Each fragment is alone in its cell on a clean face, where a film that grows is crowded and rough. Energies are electronic, with no zero-point energy unless they say so. The slab is Ru100, with its lowest 50 atoms held, in a cell of 1.59 nm² by 25 Å, with a dipole correction. Its k-mesh is 2×2 shifted for structures and 3×3 shifted for energies, which are extrapolated from a Gaussian smearing of 0.2 eV. Each energy had a search for lower electronic states. rev-vdW-DF2's also tested for a magnet, and the other methods have spin only where it found one. Wavenumbers are with the slab held still, so by the reduced mass the stretch of a bond to one of its atoms is too low, by up to about half where that atom is much the lighter. Reactants and products are each at their lowest found, and apart, from runs that aren't among those timed here. For a metal complex that any cycle doses, a whole silane, H2, O2, O3 and N2O, that is only among the forms in which it lands from the gas. Free molecules and solids were relaxed in rev-vdW-DF2 too, in cells and meshes of their own, and each method has one cutoff for them and the slab. Atoms count as bonded within 1.22 times the sum of their covalent radii plus 0.1 Å, and hollows of different stacking aren't told apart.", "search": "The learned potential PET-MAD began 18 scans and 40 guesses with the bonds half made, and refined the lowest, which it also tried at 24 other places. Another learned potential climbed from 32 copies of the lowest tops. DFT tried 3 of the lowest paths, and a lower one may exist. Moves between sites and conformers are taken to be faster than the step. One calculator jumped between all these structures, which is the likely cause of any warning on its trajectory's energy.", "known_errors": ["Against 15 barriers of small molecules on Ru, Rh, Ir and NiAl, derived from measurements (three are those of functionals that match molecular beams, one of them RPBE), the mean absolute error was 0.41 eV (46% of the mean size) in rev-vdW-DF2, 0.50 (55%) in r²SCAN+rVV10, 0.35 (39%) in optB88-vdW and 0.16 (18%) in RPBE. On average rev-vdW-DF2 put the 7 from the gas 0.56 eV (77%) too low, the 5 splittings on the surface 0.29 eV (31%) too low and the 3 recombinations 0.28 eV (22%) too high. In rev-vdW-DF2, 29 differences between them of over 0.2 eV (0.87 on average) were 58% off, and 86% had the right sign. So rev-vdW-DF2 missed our pass mark (0.2 eV and 25%, with differences under 50% off and 85% right in sign). RPBE met it. Trends between faces are barely tested. No measured case had a halogen, a precursor or a large ligand, or was on Mo or a silicide.", "In all 26 whole reactions that were checked against tabulated enthalpies (of metal halides, carbonyls and RuO₄), all four methods put the way from the gaseous precursor to the film too far uphill, by a mean 1.6 to 1.9 eV a molecule (47% to 57% of the mean size). Their spread doesn't show this error, and how it's shared among the steps is unknown.", "A random 162 steps were searched again on PET-MAD alone, about three times as hard and from another seed. In rev-vdW-DF2 its top was over 0.1 eV lower (about 14% of a typical barrier) in 24, and that much higher in 11. Only 10 of the lower ones were converged saddles that lead to the products, and those were at most 0.5 eV lower.", "As a test of the program alone, VASP made r²SCAN+rVV10 single points on the same structures for 1099 steps of smaller fragments without spin. Its barriers differed from our DFT code's by a mean 0.004 eV (0.6% of their mean size), and by at most 0.03."], "outcome": "The top is a saddle that was converged on DFT's forces, with a negative curvature along its mode. DFT relaxations from its two sides gave the structures before and after it. Those could stop at 0.05 eV/Å, so either may be a shelf and no true minimum.", "top_above_the_reactants_eV": {"rev-vdW-DF2": 0.13, "r²SCAN+rVV10": 0.14, "optB88-vdW": 0.05, "RPBE": 0.06, "range": "0.09 eV, of values near zero (0.09 eV without RPBE)"}, "top_above_the_free_molecule_eV": {"rev-vdW-DF2": -2.68, "r²SCAN+rVV10": -3.17, "optB88-vdW": -2.59, "RPBE": -0.29, "range": "2.88 eV, 132% of their mean size (0.58 eV without RPBE)", "signs": "agree"}, "rates": {"about": "By transition-state theory, at kT/h over the highest in free energy of the top and the two sides, with no tunnelling, diffusion or count of equivalent paths. Where two fragments meet, a constant is per site, and is to be multiplied by both coverages. The adsorbate's atoms vibrate harmonically on a rigid slab, with imaginary modes and those under 50 cm⁻¹ raised to that, which understates the entropy of what is loosely bound.", "°C": [200, 300, 400], "forward": {"rev-vdW-DF2_zero_point_change_to_the_top_eV": -0.04, "rev-vdW-DF2_prefactor_over_the_top_at_300_°C_per_s": "1.7e+13", "log10_rate_constant_per_s": {"rev-vdW-DF2": [12.2, 12.4, 12.6], "r²SCAN+rVV10": [12.1, 12.3, 12.5], "optB88-vdW": [13.0, 13.1, 13.1], "RPBE": [13.0, 13.1, 13.1], "range": [0.9, 0.8, 0.6], "range_without_RPBE": [0.9, 0.8, 0.6]}}, "from_the_gas": {"about": "Of an ideal gas that is trapped at every collision, and then either leaves or takes this step, on 15 sites a nm².", "collisions_per_site_and_s_at_10_Pa": [5100.0, 4600.0, 4300.0], "log10_chance_per_collision": {"rev-vdW-DF2": [0.0, 0.0, 0.0], "r²SCAN+rVV10": [0.0, 0.0, 0.0], "optB88-vdW": [0.0, 0.0, 0.0], "RPBE": [-3.1, -3.6, -3.9], "range": [3.1, 3.6, 3.9], "range_without_RPBE": [0.0, 0.0, 0.0]}}}, "in_rev-vdW-DF2": {"apart": {"Ru(C2H5)Cp(CO)2*": "Ru to 3 Ru; C to 3 Ru (×2); O to 1 Ru (×2)", "Ru(C2H5)Cp(CO)*": "Ru to 3 Ru; C to 1 Ru; H to 1 Ru; C to 2 Ru; O to 1 Ru", "CO*": "C to 1 Ru"}, "along_the_path": {"before": {"eV_against_the_top_on_the_structures_mesh": -0.08, "parting_Ru1–C21_Å": 2.06, "bonded": "Ru to 3 Ru; C to 3 Ru; O to 1 Ru; C to 1 Ru"}, "top": {"eV_against_the_top_on_the_structures_mesh": 0.0, "parting_Ru1–C21_Å": 2.33, "bonded": "Ru to 3 Ru; C to 3 Ru; O to 1 Ru; C to 1 Ru"}, "after": {"eV_against_the_top_on_the_structures_mesh": -0.48, "parting_Ru1–C21_Å": 3.3, "bonded": "Ru to 3 Ru; H to 1 Ru; C to 2 Ru; O to 1 Ru; C to 3 Ru"}}, "at_the_top": {"bonds_to_the_slab_Å": {"Ru1–Ru(s)": [2.74, 2.82, 2.94], "C19–Ru(s)": [2.04, 2.29, 2.52], "O20–Ru(s)": [2.17], "C21–Ru(s)": [1.91]}, "own_bonds_Å": {"Ru1–C2": 2.21, "C2–C5": 1.51, "Ru1–C9": 2.27, "Ru1–C11": 2.31, "C9–C11": 1.42, "Ru1–C13": 2.3, "C11–C13": 1.43, "Ru1–C15": 2.23, "C13–C15": 1.43, "Ru1–C17": 2.23, "C9–C17": 1.43, "C15–C17": 1.44, "Ru1–C19": 2.0, "C19–O20": 1.25, "Ru1–C21": 2.33, "C21–O22": 1.19}, "bader_charge_e": -0.64, "bader_charges_e": {"Ru1": 0.63, "C2": -0.14, "C5": 0.03, "C9": -0.07, "C11": -0.09, "C13": -0.1, "C15": -0.09, "C17": -0.09, "C19": 0.42, "O20": -1.08, "C21": 0.68, "O22": -1.12}, "work_function_eV": {"clean": 5.29, "with_it": 4.49}, "d_band_centre_of_the_bonded_atoms_when_clean_eV": -1.46, "largest_move_of_a_slab_atom_Å": 0.13, "wavenumbers_cm-1": "65i 41 54 55 67 80 98 138 143 155 172 202 228 260 276 297 314 322 345 355 397 403 428 466 546 563 572 650 800 813 816 831 850 889 903 920 943 990 996 1013 1039 1048 1109 1135 1199 1242 1336 1348 1353 1370 1399 1405 1409 1425 1431 1723 2697 2912 2964 2983 3000 3085 3127 3146 3155 3163", "structure_Å": "Ru1 0.00 0.00 2.44; C2 -1.30 -1.66 3.09; H3 -2.03 -1.21 3.78; H4 -1.88 -1.99 2.20; C5 -0.61 -2.86 3.71; H6 0.07 -3.36 3.00; H7 -1.36 -3.61 4.02; H8 -0.02 -2.60 4.60; C9 -0.10 0.43 4.67; H10 -0.78 -0.11 5.33; C11 -0.38 1.66 4.01; H12 -1.31 2.21 4.07; C13 0.76 2.02 3.23; H14 0.87 2.92 2.64; C15 1.75 0.99 3.41; H16 2.73 0.98 2.95; C17 1.22 0.01 4.31; H18 1.74 -0.89 4.64; C19 1.28 -1.33 1.66; O20 2.32 -1.83 2.13; C21 -2.17 0.63 1.85; O22 -3.04 0.79 2.65; Ru(s) 0.03 -1.79 0.11; Ru(s) -1.35 0.58 0.13; Ru(s) 1.34 0.59 0.04; Ru(s) 2.79 -1.81 0.01"}}, "notes": ["Whatever has over nine atoms other than H is in a wider cell than the rest. Each energy is taken against its own cell's clean slab."], "run_times": ["a search for a fragment's poses with the learned potential PET-MAD (122 atoms): 853 s on 16 vCPUs (AMD EPYC).", "a search for a step's saddles with the learned potential PET-MAD (122 atoms): 1,412 s on 16 vCPUs (AMD EPYC).", "rev-vdW-DF2 search for a saddle and its ends in our DFT code, with the learned potential PET-MAD choosing the steps (122 atoms): 1,436 s on 16 vCPUs (AMD EPYC).", "rev-vdW-DF2 relaxation of a slab in our DFT code (100 atoms): 82 s on 16 vCPUs (AMD EPYC).", "rev-vdW-DF2 single point on a slab in our DFT code, with a search for lower electronic states, 2 runs (100 atoms): 47 to 779 s each on 16 vCPUs (AMD EPYC).", "r²SCAN+rVV10 single point on a slab in our DFT code, with a search for lower electronic states, 2 runs (100 to 122 atoms): 266 to 324 s each on 16 vCPUs (AMD EPYC).", "optB88-vdW single point on a slab in our DFT code, with a search for lower electronic states, 2 runs (100 to 122 atoms): 78 to 151 s each on 16 vCPUs (AMD EPYC).", "RPBE single point on a slab in our DFT code, with a search for lower electronic states, 2 runs (100 to 122 atoms): 54 to 82 s each on 16 vCPUs (AMD EPYC).", "searches for saddles and their ends with a learned potential, and not DFT (122 atoms): 30 s on one shared H100.", "a run of our DFT code that needed more memory (122 atoms): 998 s on 16 vCPUs (AMD EPYC).", "rev-vdW-DF2 single point on a slab in our DFT code, with a search for lower electronic states (122 atoms): 458 s on 32 vCPUs (AMD EPYC).", "rev-vdW-DF2 force constants of an adsorbate by finite differences in our DFT code, 4 runs (122 atoms): 958 to 1,245 s each on 16 vCPUs (AMD EPYC)."]}